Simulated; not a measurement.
{"formula": "SiC", "crystal": "4H-SiC", "space_group": "P6_3mc", "property": "how much a point defect lowers the lattice thermal conductivity", "of": {"defect": "Sc on Si's site", "site": "2a (0, 0, 0)", "charge": -1, "unpaired_electrons": 0, "guest's_distance_from_that_site_in_r²SCAN_Å": 0.07, "masses_amu": {"Sc": 45.0, "Si": 28.1}, "1e20_per_cm3_as_percent_of_the_atoms": 0.1}, "series": ["Defects on Si's site in 4H-SiC, at a charge of −1, as scatterers of heat", "Sc on Si's site in 4H-SiC, at each charge, as a scatterer of heat", "Sc on Si's site in different crystals, at a charge of −1, as a scatterer of heat"], "method": {"programs": "VASP 6.6.1 for the forces, phono3py 4.13 for three-phonon scattering and the Boltzmann equation, FourPhonon 1.3 for four-phonon scattering, and our own scripts for the sum over the three lowest branches, isotope scattering (by Tamura's formula), relaxations, force constants and T-matrix", "steps": ["The defect's spin and starting structure were taken from a separate search of ours in VASP, among several structures. By that search's energies in r²SCAN, set against HSE06's band edges, this is its stable charge for Fermi levels from 0.6 to 3.14 eV above the valence-band top, in a gap of 3.14 eV.", "It was relaxed in r²SCAN in supercells of 72 and 256 sites, and from r²SCAN's structure in HSE06 and in PBEsol in 72, each at that method's own lattice constants, in a uniform background charge. Since one k-point can distort a defect in the small supercell, r²SCAN relaxed it there with 3 symmetric ones, and the force that one alone then leaves was taken out of the other two methods' relaxations. Its distances and stretching constants are given for the large supercell in r²SCAN, and for the small one in the other two.", "In each of those, force constants were calculated for the guest and its first neighbours, and for any far-moved or spin-bearing atoms and their neighbours, by moves of ±0.02 Å, with symmetry used for equivalent atoms. In r²SCAN's small supercell that was done for the nearest 18 atoms, out to about the second neighbours, and every method takes the outer ones' part from there. HSE06 and PBEsol take the change from the small supercell to the large one from r²SCAN. Further out, to about 8 Å, the change in the force constants comes from the defect's strain and the pure crystal's third-order constants.", "Each phonon's rate of scattering is the T-matrix's, which holds to all orders for one defect in an endless crystal (after Mingo and others, 2010). It's averaged over the defect's orientations, multiplied by the concentration, and added to the phonon's other rates. A rate that is given for a frequency is a weighted mean over the phonons within about 12% of it, each scaled to it as the fourth power (or within about 20% and as the square, for the pure crystal's). So near a sharp resonance it can be far from the rate at that very frequency. Mass and bonds interfere, so their separate parts don't add up to the whole. A resonance here is a frequency at which one scattering channel's phase shift rises through an odd multiple of π/2, where that channel scatters as strongly as it can. It may be sharp or very broad, and is counted only if the shift goes on by at least 0.1π before it falls back. The shifts are found with the crystal's spectrum smoothed over about 0.2% of its highest frequency, so a resonance that needs a sharper feature of that spectrum, such as a flat band's edge, isn't counted. In 200 tests on coarser grids of frequencies and wavevectors, 96% gave the same result within 3%. In the others the lowest resonance moved by up to 60%, or was found on only one grid.", "The pure crystal was relaxed in each method, at 0 K and with no thermal expansion. HSE06's was relaxed in r²SCAN with the hybrid's change in the forces and stress added, as found in a supercell of 72 atoms.", "Its harmonic force constants come from moving each atom by ±0.02 Å, in r²SCAN in a supercell of 256 atoms. HSE06's and PBEsol's are those, plus the method's own difference from r²SCAN in 72 atoms. Each supercell has one k-point, away from Γ, and a cutoff of 420 eV. The dipoles' long-range part has VASP's Born charges in PBEsol, and the electronic permittivity in r²SCAN from our DFT code. It's multiplied by 1.02 in HSE06 and 0.92 in PBEsol, as fitted to their distant force constants.", "Its third- and fourth-order constants were fitted to the forces in small, randomly shaken supercells, in r²SCAN and in PBEsol. HSE06 has no fit of its own. It takes r²SCAN's, with the third order multiplied by 1.03, the ratio of the two methods' cubic forces in one shaken supercell.", "The conductivity is the lattice's alone, with three-phonon, four-phonon and natural isotope scattering, and is a mean over directions unless one is named. Relaxation times were summed over a mesh of 3,703 wavevectors, except in the three lowest branches, which our own script summed over 6,000 distinct ones that crowd towards Γ. There the three- and four-phonon rates are interpolated, with the three-phonon ones near Γ calculated on meshes two and four times as fine. For longer waves than were calculated, both are taken to fall as the square of the frequency. What the full solution of the Boltzmann equation adds to the relaxation times' result was taken from a mesh of 1,125 wavevectors, and the tunnelling between branches was added."], "known_error": "This method missed our pass mark against measurements at 300 K. For 11 impurities that give few free carriers, r²SCAN's added thermal resistivity is typically off by a factor of 1.6, either way, where the mark was 1.5. The worst three are off by 2.5 to 3, and the conductivity itself typically by 22%. Of 21 pairs of their samples that differ clearly, 15 are in the right order. A twelfth impurity gave no result. It's much worse for dopants that give free carriers. For five in Si, 3C-SiC and GaN, the measured added resistivity is typically four times r²SCAN's, and can be far more, probably because the carriers' own scattering is left out. So these values aren't those of a crystal with that many free carriers. The change in the force constants is cut off beyond the nearest atoms, in every method alike. Against r²SCAN's own forces for a frozen sound wave, on ten dopants, that put the bonds' part of the scattering off by about 10% in the middle of the acoustic band, and by a typical factor of 1.5 (2.7 at worst) at the lowest frequencies tested, either way. Against published calculations of 12 defects, r²SCAN's added resistivity is within 40% for nine. For three shallow dopants it's about two to four times smaller than theirs, which we haven't explained."}, "results": {"r²SCAN": {"mean_conductivity_at_300_K_without_free_carriers_W_per_m_K": {"pure": 412, "1e17 per cm³": 411, "1e18 per cm³": 400, "1e19 per cm³": 338, "1e20 per cm³": 201, "1e21 per cm³": 83.1}, "defects_per_cm3_that_lower_it_by": {"a tenth": 4.3e+18, "half": 9.2e+19}, "with_1e20_defects_per_cm3": {"fall_at_300_K_percent": 51, "added_thermal_resistivity_at_300_K_m_K_per_kW": 2.6, "conductivity_at_300_K_with_part_of_the_scattering_W_per_m_K": {"the change of mass alone": 324, "the change of the bonds alone": 229}, "other_conductivities_W_per_m_K": {"across c, at 300 K": {"pure": 438, "with_defects": 208}, "along c, at 300 K": {"pure": 360, "with_defects": 187}, "at 200 K": {"pure": 898, "with_defects": 347}, "at 400 K": {"pure": 260, "with_defects": 145}, "at 600 K": {"pure": 150, "with_defects": 96.8}, "with boundaries that limit free paths to 20 nm, at 300 K": {"pure": 32.1, "with_defects": 25.8}, "with boundaries that limit free paths to 100 nm, at 300 K": {"pure": 93.8, "with_defects": 55.9}, "with boundaries that limit free paths to 1000 nm, at 300 K": {"pure": 233, "with_defects": 102}}, "below_which_half_of_the_heat_is_carried_by_relaxation_times_at_300_K": {"frequency_THz": {"pure": 5.1}, "free_path_nm": {"pure": 700}}, "mean_scattering_rates_of_phonons_at_300_K_per_ns": {"2 THz": {"by_the_defects": 0.29, "by_their_mass_alone": 0.027, "by_their_bonds_alone": 0.24, "in_the_pure_crystal": 1.9}, "3 THz": {"by_the_defects": 1.9, "by_their_mass_alone": 0.15, "by_their_bonds_alone": 1.3, "in_the_pure_crystal": 6.6}, "4 THz": {"by_the_defects": 11, "by_their_mass_alone": 0.56, "by_their_bonds_alone": 5.5, "in_the_pure_crystal": 6.6}, "6 THz": {"by_the_defects": 290, "by_their_mass_alone": 4.9, "by_their_bonds_alone": 110, "in_the_pure_crystal": 22}, "8 THz": {"by_the_defects": 100, "by_their_mass_alone": 40, "by_their_bonds_alone": 130, "in_the_pure_crystal": 30}, "12 THz": {"by_the_defects": 62, "by_their_mass_alone": 29, "by_their_bonds_alone": 44, "in_the_pure_crystal": 100}}}, "lowest_resonance": {"frequency_THz": 5.6}, "the_guest's_neighbours": [{"to": "3 C", "distance_Å": 2.1, "stretching_constant_eV_per_Å2": 11.0}, {"to": "1 C", "distance_Å": 2.14, "stretching_constant_eV_per_Å2": 9.5}], "Si's_neighbours_in_the_pure_crystal": [{"to": "4 C", "distance_Å": 1.88, "stretching_constant_eV_per_Å2": 10.2}], "principal_stiffnesses_against_moving_that_atom_alone_eV_per_Å2": {"Sc": [17.6, 21.9, 21.9], "Si in the pure crystal": [25.7, 26.7, 26.7]}}, "HSE06": {"mean_conductivity_at_300_K_without_free_carriers_W_per_m_K": {"pure": 454, "1e17 per cm³": 452, "1e18 per cm³": 438, "1e19 per cm³": 362, "1e20 per cm³": 210, "1e21 per cm³": 84.7}, "defects_per_cm3_that_lower_it_by": {"a tenth": 3.5e+18, "half": 7.8e+19}, "with_1e20_defects_per_cm3": {"fall_at_300_K_percent": 54, "added_thermal_resistivity_at_300_K_m_K_per_kW": 2.6, "conductivity_at_300_K_with_part_of_the_scattering_W_per_m_K": {"the change of mass alone": 353, "the change of the bonds alone": 240}, "other_conductivities_W_per_m_K": {"across c, at 300 K": {"pure": 482, "with_defects": 218}, "along c, at 300 K": {"pure": 396, "with_defects": 195}, "at 200 K": {"pure": 973, "with_defects": 355}, "at 400 K": {"pure": 287, "with_defects": 153}, "at 600 K": {"pure": 165, "with_defects": 103}, "with boundaries that limit free paths to 20 nm, at 300 K": {"pure": 33.0, "with_defects": 26.5}, "with boundaries that limit free paths to 100 nm, at 300 K": {"pure": 98.2, "with_defects": 57.9}, "with boundaries that limit free paths to 1000 nm, at 300 K": {"pure": 251, "with_defects": 105}}, "below_which_half_of_the_heat_is_carried_by_relaxation_times_at_300_K": {"frequency_THz": {"pure": 5.1}, "free_path_nm": {"pure": 820}}, "mean_scattering_rates_of_phonons_at_300_K_per_ns": {"2 THz": {"by_the_defects": 0.31, "by_their_mass_alone": 0.027, "by_their_bonds_alone": 0.26, "in_the_pure_crystal": 1.8}, "3 THz": {"by_the_defects": 2.1, "by_their_mass_alone": 0.15, "by_their_bonds_alone": 1.4, "in_the_pure_crystal": 6.0}, "4 THz": {"by_the_defects": 13, "by_their_mass_alone": 0.56, "by_their_bonds_alone": 6.0, "in_the_pure_crystal": 5.9}, "6 THz": {"by_the_defects": 300, "by_their_mass_alone": 4.9, "by_their_bonds_alone": 130, "in_the_pure_crystal": 20}, "8 THz": {"by_the_defects": 100, "by_their_mass_alone": 40, "by_their_bonds_alone": 130, "in_the_pure_crystal": 30}, "12 THz": {"by_the_defects": 62, "by_their_mass_alone": 28, "by_their_bonds_alone": 44, "in_the_pure_crystal": 91}}}, "lowest_resonance": {"frequency_THz": 5.5}, "the_guest's_neighbours": [{"to": "3 C", "distance_Å": 2.08, "stretching_constant_eV_per_Å2": 11.8}, {"to": "1 C", "distance_Å": 2.13, "stretching_constant_eV_per_Å2": 9.8}], "Si's_neighbours_in_the_pure_crystal": [{"to": "4 C", "distance_Å": 1.88, "stretching_constant_eV_per_Å2": 10.7}], "principal_stiffnesses_against_moving_that_atom_alone_eV_per_Å2": {"Sc": [17.9, 22.3, 22.3], "Si in the pure crystal": [26.3, 27.4, 27.4]}}, "PBEsol": {"mean_conductivity_at_300_K_without_free_carriers_W_per_m_K": {"pure": 415, "1e17 per cm³": 413, "1e18 per cm³": 400, "1e19 per cm³": 330, "1e20 per cm³": 192, "1e21 per cm³": 78.2}, "defects_per_cm3_that_lower_it_by": {"a tenth": 3.4e+18, "half": 7.8e+19}, "with_1e20_defects_per_cm3": {"fall_at_300_K_percent": 54, "added_thermal_resistivity_at_300_K_m_K_per_kW": 2.8, "conductivity_at_300_K_with_part_of_the_scattering_W_per_m_K": {"the change of mass alone": 328, "the change of the bonds alone": 221}, "other_conductivities_W_per_m_K": {"across c, at 300 K": {"pure": 440, "with_defects": 199}, "along c, at 300 K": {"pure": 363, "with_defects": 179}, "at 200 K": {"pure": 888, "with_defects": 324}, "at 400 K": {"pure": 262, "with_defects": 139}, "at 600 K": {"pure": 151, "with_defects": 93.8}, "with boundaries that limit free paths to 20 nm, at 300 K": {"pure": 31.6, "with_defects": 25.4}, "with boundaries that limit free paths to 100 nm, at 300 K": {"pure": 92.0, "with_defects": 54.7}, "with boundaries that limit free paths to 1000 nm, at 300 K": {"pure": 230, "with_defects": 98.5}}, "below_which_half_of_the_heat_is_carried_by_relaxation_times_at_300_K": {"frequency_THz": {"pure": 4.9}, "free_path_nm": {"pure": 850}}, "mean_scattering_rates_of_phonons_at_300_K_per_ns": {"2 THz": {"by_the_defects": 0.36, "by_their_mass_alone": 0.031, "by_their_bonds_alone": 0.3, "in_the_pure_crystal": 2.2}, "3 THz": {"by_the_defects": 2.5, "by_their_mass_alone": 0.18, "by_their_bonds_alone": 1.7, "in_the_pure_crystal": 6.0}, "4 THz": {"by_the_defects": 18, "by_their_mass_alone": 0.67, "by_their_bonds_alone": 7.4, "in_the_pure_crystal": 5.8}, "6 THz": {"by_the_defects": 260, "by_their_mass_alone": 6.6, "by_their_bonds_alone": 170, "in_the_pure_crystal": 23}, "8 THz": {"by_the_defects": 93, "by_their_mass_alone": 43, "by_their_bonds_alone": 100, "in_the_pure_crystal": 35}, "12 THz": {"by_the_defects": 59, "by_their_mass_alone": 26, "by_their_bonds_alone": 40, "in_the_pure_crystal": 100}}}, "lowest_resonance": {"frequency_THz": 5.2}, "the_guest's_neighbours": [{"to": "3 C", "distance_Å": 2.09, "stretching_constant_eV_per_Å2": 11.2}, {"to": "1 C", "distance_Å": 2.13, "stretching_constant_eV_per_Å2": 9.4}], "Si's_neighbours_in_the_pure_crystal": [{"to": "4 C", "distance_Å": 1.89, "stretching_constant_eV_per_Å2": 10.3}], "principal_stiffnesses_against_moving_that_atom_alone_eV_per_Å2": {"Sc": [16.8, 20.8, 20.8], "Si in the pure crystal": [24.6, 25.6, 25.6]}}}, "agreement": "At 300 K, 1e20 of these defects per cm³ lower the mean conductivity by 51% in r²SCAN, 54% in HSE06 and 54% in PBEsol. So the methods agree closely on the added resistivity, whose largest value is 1.10 times the smallest. Beside that of the Si that it replaces, the guest's mean stiffness is 22% lower in r²SCAN, 23% lower in HSE06 and 23% lower in PBEsol. In every method the change of the bonds alone scatters more than that of mass. The lowest resonance is at 5.6 THz in r²SCAN, 5.5 THz in HSE06 and 5.2 THz in PBEsol.", "structure": {"host": {"cell_in_Å": {"r²SCAN": {"a": 3.076, "c": 10.071}, "HSE06": {"a": 3.069, "c": 10.048}, "PBEsol": {"a": 3.079, "c": 10.08}}, "sites_in_r²SCAN": [["Si", "2a", 0.0, 0.0, 0.0], ["Si", "2b", 0.3333, 0.6667, 0.25], ["C", "2a", 0.0, 0.0, 0.1874], ["C", "2b", 0.3333, 0.6667, 0.4381]], "starting_structure": "a calculated one from the Alexandria database"}, "the_guest's_place_in_r²SCAN_as_fractions_of_the_cell": [0.002, 0.001, 0.993], "nearby_atoms_in_r²SCAN_in_Å_from_the_guest_with_x_along_a_and_y_in_the_plane_of_a_and_b": [["Sc", 0.0, 0.0, 0.0], ["C", 1.73, 1.0, -0.64], ["C", -1.74, 0.99, -0.64], ["C", -0.01, -2.01, -0.64], ["C", 0.0, 0.0, 2.14], ["C", 0.0, 0.0, -3.04], ["Si", 1.57, 0.91, -2.46], ["Si", -1.58, 0.91, -2.46], ["Si", -0.01, -1.82, -2.46], ["Si", -1.57, 2.67, 0.05], ["Si", 1.53, -2.7, 0.05], ["Si", 3.1, 0.01, 0.05], ["Si", 1.56, 2.67, 0.05], ["Si", -3.11, 0.01, 0.05], ["Si", -1.54, -2.7, 0.05], ["Si", 0.0, 1.77, 2.61], ["Si", 1.53, -0.89, 2.61], ["Si", -1.54, -0.89, 2.61]]}, "notes": {"on all the methods": ["These values are for this defect alone, spread at random, with no clusters or precipitates. The higher concentrations may be far more than the crystal can dissolve.", "A charged defect comes with free carriers or with other defects that balance its charge, and their own scattering is left out, as is any heat that carriers conduct. For a shallow dopant, the free carriers can scatter more than the dopant does.", "The charge's pull on the ions is included only within the supercell. In 16 tests in r²SCAN, carrying it on to 11 Å by Coulomb's law typically raised the added resistivity by about 10% (from −4 to +21%), so it's probably a little low here, unless other charges screen that pull. The rates at the lowest frequencies typically rose by half, and at most nearly threefold, while some others fell. In 56 more tests it moved the lowest resonance by over 10% in about a tenth, and at most by a factor of two.", "Spin–orbit coupling is left out.", "In r²SCAN, the added resistivity at 1e20 per cm³ changes by 2.5% without the finest mesh of wavevectors, by relaxation times, and by 2.3% if the second neighbours' own force constants come from the strain alone.", "In the small supercell, one k-point leaves a force of up to 0.23 eV/Å in r²SCAN on the structure that was relaxed with several. So the defect feels its periodic images strongly there, and the other methods' differences from r²SCAN are less sure.", "The pure crystal's own force constants and scattering rates were calculated once beforehand, in 392 core-hours, which the runs below leave out.", "VASP prints its BRMIX warning once in a charged cell's first, rough run, since that starts from neutral atoms' density. That one is harmless."]}, "run_times": ["r²SCAN relaxation in VASP, 2 runs (72 to 256 atoms): 284 to 1,236 s each on 32 vCPUs (AMD EPYC, Intel Xeon).", "r²SCAN relaxation in VASP (72 atoms): 62 s on 16 vCPUs (AMD EPYC).", "r²SCAN force constants in VASP (72 atoms): 1,137 s on 16 vCPUs (AMD EPYC).", "the change in the force constants, and the supercell's stability, 4 runs: 2 s each on 4 vCPUs (AMD EPYC, Intel Xeon).", "r²SCAN force constants in VASP, 3 runs (256 atoms): 2,111 to 4,380 s each on 32 vCPUs (AMD EPYC, Intel Xeon).", "the T-matrix, and the Boltzmann equation in phono3py, 3 runs: 246 to 335 s each on 16 vCPUs (AMD EPYC).", "the scattering's phase shifts, for any resonances, 3 runs: 75 to 79 s each on 16 vCPUs (AMD EPYC, Intel Xeon).", "HSE06 relaxation in VASP (72 atoms): 160 s on 16 vCPUs (Intel Xeon).", "HSE06 force constants in VASP (72 atoms): 1,409 s on 16 vCPUs (AMD EPYC).", "PBEsol relaxation in VASP (72 atoms): 73 s on 16 vCPUs (AMD EPYC).", "PBEsol force constants in VASP (72 atoms): 314 s on 16 vCPUs (AMD EPYC)."]}